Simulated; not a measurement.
{"material": "amorphous Hf₅₈Sc₂₃Al₁₉ oxide", "nominal_atomic_percent": {"Al": 6.81, "Hf": 20.79, "O": 64.16, "Sc": 8.24}, "how_its_cells_were_made": "The learned potential PET-MAD-S 1.6 cooled 6 melts of about 101 atoms (starting temperature 3900 to 4500 K) at 86 to 98 K/ps, with its pressure corrected to DFT's, to 45% of their starting temperature, and then to 300 K in a few ps. VASP, in r²SCAN+rVV10 without spin, then relaxed each glass's atoms and volume at 0 K. Springs kept the hot anions from pairing. So fast a quench leaves more disorder than a real glass has, and the composition may really crystallise or unmix.", "cell": "Number 3 of 6. One cell's values scatter about the glass's.", "atoms_in_the_cell": {"Al": 8, "Hf": 21, "O": 66, "Sc": 8}, "structure": {"method": "A learned potential's quench, last relaxed in r²SCAN+rVV10 by our DFT code.", "cubic_cell_side_angstrom": 10.813, "positions_angstrom": {"Al": [[0.51, 6.97, 0.06], [3.49, 6.09, 10.45], [2.37, 5.99, 7.53], [2.14, 9.24, 8.25], [8.62, 1.91, 10.23], [6.26, 7.83, 4.03], [2.92, 3.26, 8.94], [10.13, 6.91, 7.91]], "Hf": [[6.27, 3.09, 4.66], [2.55, 9.39, 0.82], [10.11, 9.3, 5.34], [7.17, 9.09, 1.31], [4.15, 5.96, 4.54], [6.26, 3.25, 9.17], [9.77, 9.67, 9.29], [0.88, 1.36, 0.24], [9.57, 6.99, 2.98], [10.44, 4.26, 1.48], [2.84, 2.97, 5.19], [9.87, 2.9, 5.11], [3.4, 3.25, 1.8], [0.79, 5.74, 5.02], [1.23, 1.18, 7.45], [6.73, 5.65, 1.72], [5.13, 9.06, 9.06], [1.46, 0.26, 3.77], [7.68, 5.37, 6.39], [4.82, 0.33, 3.26], [7.39, 8.99, 6.9]], "O": [[4.77, 6.99, 9.62], [6.88, 1.78, 10.68], [9.39, 9.18, 3.39], [2.73, 0.74, 0.37], [1.43, 3.17, 1.18], [2.66, 7.75, 7.43], [9.55, 8.49, 7.22], [6.67, 4.65, 10.71], [6.25, 9.51, 3.31], [1.44, 2.29, 9.2], [5.33, 6.53, 3.0], [8.73, 5.34, 1.99], [8.09, 0.18, 1.77], [8.27, 2.79, 8.79], [2.26, 7.24, 0.31], [0.63, 6.02, 7.13], [3.49, 10.32, 4.41], [0.62, 10.18, 8.15], [1.2, 9.5, 5.27], [8.62, 6.06, 8.03], [5.87, 4.96, 5.34], [2.85, 10.45, 7.17], [10.35, 7.33, 4.83], [3.9, 4.95, 0.9], [6.54, 3.88, 2.83], [4.72, 0.28, 8.98], [8.86, 9.17, 0.18], [3.61, 4.17, 3.61], [8.92, 2.44, 3.45], [0.22, 5.46, 3.05], [3.05, 2.51, 7.3], [4.34, 2.83, 9.88], [4.24, 10.09, 1.67], [6.16, 1.97, 7.53], [6.91, 7.23, 0.45], [10.54, 7.69, 1.45], [5.52, 9.69, 7.02], [3.14, 9.18, 9.66], [9.46, 4.93, 5.42], [9.95, 0.83, 9.97], [2.78, 1.78, 3.27], [8.21, 10.42, 5.69], [4.83, 7.76, 5.15], [0.27, 0.82, 2.08], [7.37, 7.35, 5.59], [6.36, 4.87, 7.98], [6.92, 8.14, 8.62], [10.33, 0.5, 4.58], [1.71, 1.37, 5.53], [9.22, 2.81, 0.78], [5.98, 9.77, 10.72], [4.67, 1.97, 5.17], [2.79, 5.09, 9.01], [0.91, 3.69, 4.86], [7.58, 7.41, 2.84], [7.87, 3.09, 5.88], [10.19, 1.87, 6.88], [0.06, 5.31, 10.78], [0.72, 9.94, 10.8], [4.99, 1.92, 1.8], [6.64, 1.3, 3.7], [1.5, 9.46, 2.5], [8.19, 10.49, 8.3], [2.37, 6.96, 4.56], [10.77, 7.71, 9.35], [2.91, 5.01, 6.11]], "Sc": [[4.84, 0.8, 0.03], [3.07, 8.76, 5.54], [4.58, 0.77, 7.09], [6.78, 6.31, 9.44], [8.45, 0.31, 3.73], [8.12, 1.44, 7.31], [7.37, 2.25, 1.87], [10.3, 9.78, 1.62]]}}, "density": {"method": "The volume that VASP's r²SCAN+rVV10 gave after the learned potential's quench.", "known_error": "It was 4% from the measured density (root mean square) in 45 oxide glasses and dense films.", "g_per_cm3": 7.07}, "thermal_conductivity": {"method": "Calculated by the harmonic theory of Allen and Feldman, in r²SCAN+rVV10 without spin, by our plane-wave PAW DFT code. That relaxed the cell's atoms again at its volume, to 0.003 eV/Å, and found its force constants by perturbation theory, at 500 eV and Γ. They were interpolated to 4×4×4 wavevectors, with the long-ranged forces of the Born charges. A mode's diffusivity sums its couplings to the others by the heat flux, and we gave that sum's delta function a Gaussian's standard deviation of 1.2 meV, which is four spacings of the lower half of the modes. The modes have Bose–Einstein statistics, and the structure is frozen at every temperature. Anharmonicity, the long free paths of sound waves, any electrons' heat and a film's interfaces are left out.", "known_error": "It usually reads low, and it failed its check on films. For about 55 bulk oxide glasses at room temperature, it gave a median 0.8 of the measured value, and 0.65 to 1.1 for eight in ten. About a quarter of those were measured as diffusivities, which we multiplied by our own heat capacities. For 19 oxide and nitride films the median was 0.8 too, but that range was 0.5 to 1.6, and it predicted the changes between one laboratory's films no better than assuming none. In–Zn and In–Ga–Zn oxides read 0.45 to 0.75, and no oxide of Hf or Zr could be checked. Other temperatures are nearly unchecked, and the cold values can be much lower still, as Si₃N₄'s was at 100 K.", "at_300_k_w_per_m_k": 0.827, "along_x_y_and_z_at_300_k_w_per_m_k": [0.85, 0.84, 0.792], "by_temperature_w_per_m_k": {"100 K": 0.368, "150 K": 0.536, "200 K": 0.665, "250 K": 0.759, "300 K": 0.827, "400 K": 0.914, "500 K": 0.963, "600 K": 0.993}}, "dielectric_response": {"method": "Perturbation theory in r²SCAN+rVV10 by our DFT code, on a shifted 2×2×2 mesh, with the ions' part from the harmonic modes at Γ. One soft mode can dominate that part in a cell.", "known_error": "These weren't themselves checked against measurements. In 356 oxide cells both constants were a median 2% above those of a method in VASP, whose static constant erred by about 25% against measured oxides. That one was 1.6 to 1.8 times too high for five of nine films with much La or Zr, and only 0.4 to 0.6 of the four highest measured constants, those of Nb₂O₅, SrTa₂O₆, LaLuO₃ and a bismuth borate.", "electronic_dielectric_constant": 3.98, "static_dielectric_constant": 15.9, "mean_born_charges_e": {"Al": 2.93, "Hf": 4.84, "O": -2.35, "Sc": 3.8}}, "run_times": ["r²SCAN+rVV10 relaxation, perturbation theory with a field and Allen–Feldman sums in our DFT code (103 atoms): 707 s on 16 vCPUs (AMD EPYC)."]}